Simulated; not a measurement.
{"material": "amorphous Mg₀.₆Y₀.₄O₁.₂ on GaN", "family": "amorphous insulators on GaN and silicon carbide", "design": {"channel": "GaN", "host": "Mg", "guest": "Y", "share": 0.4, "nitrogen": 0}, "what": "one periodic stack of amorphous Mg₀.₆Y₀.₄O₁.₂ and GaN(0001), with two interfaces", "formula": "Ga120Mg33Y22H18N120O75", "method": "Quenched from the melt with the learned potential PET-MAD, and partly relaxed in r²SCAN with the channel's inner planes held. The barriers use this stack's line-up, HSE06 edges for the channel, and dielectric-dependent PBE0 edges for the vibrating glass. The channel is two mirrored halves, whose backs are capped with hydrogen and face each other across a gap.", "check_against_measurements": {"summary": "Barriers for holes were compared with 18 photoemission values from three groups, mostly of simple oxides on GaN. A change of insulator within one group's values was 0.63 eV off, against 1.03 eV for predicting no change, but among the metal oxides alone it was hardly better than predicting no change. Barriers for electrons failed the same check (1.6 eV off, no better than no change), and oxynitrides, the interface's own dipole and the other properties are unchecked.", "properties": {"barrier for holes": {"bar": "missed, with an error in a change of 0.63 eV, where 0.5 was allowed and predicting no change gives 1.03", "least_change_taken_as_resolved": "0.65 eV"}}, "failed": {"barrier for electrons": "an error in a change of 1.63 eV, against a bar of 0.50 and 1.60 for predicting no change"}}, "caveats": ["The hybrid's gaps of these glasses can miss those of real films by about 2 eV either way. Silica's is 9.9 eV against a measured 8.9 (Afanas'ev and Stesmans, 2000), and MgO's barriers on GaN are 2.3 eV for holes and 0.1 for electrons, against a measured 1.2 and 2.8 (Supardan and colleagues, 2019)."], "why_null": "On GaN, this method put the conduction edge about 3 eV too low for MgO, and 1.5 eV too high for an oxide of Al and Ti, so it gives no barrier for electrons for insulators like those.", "caution": "Some of these results are doubtful; see the notes after them.", "against_photoemission": "This very pair wasn't compared. In the check's MgO on GaN, the insulator's conduction edge over the channel's valence edge is 2.91 eV below one group's measured value, and the barrier for holes is 1.12 eV above one group's measured value. This design may miss by another amount.", "quench_ps": 13.8, "barriers_ev": {"electrons": null, "holes": 1.526}, "r2scan_gap_at_one_k_point_ev": 2.341, "largest_force_left_ev_angstrom": 0.112, "structure_from_learned_potential": {"lattice_angstrom": [[9.567, 5.524, 0.0], [-9.567, 5.524, 0.0], [0.0, 0.0, 47.076]], "sites_fractional": [["Ga", 0.9973, 0.5003, 0.5975], ["Ga", 0.1713, 0.8366, 0.5974], ["Ga", 0.0026, 0.0052, 0.5954], ["Ga", 0.1558, 0.3266, 0.5963], ["Ga", 0.3329, 0.6664, 0.5939], ["Ga", 0.3375, 0.1763, 0.5978], ["Ga", 0.5067, 0.5032, 0.5963], ["Ga", 0.6709, 0.8369, 0.5944], ["Ga", 0.5011, 0.0028, 0.5963], ["Ga", 0.6662, 0.3352, 0.5954], ["Ga", 0.838, 0.673, 0.5968], ["Ga", 0.8288, 0.1645, 0.5945], ["N", 0.1655, 0.6679, 0.5828], ["N", 0.3342, 0.0044, 0.5836], ["N", 0.17, 0.1701, 0.5822], ["N", 0.3321, 0.4963, 0.5838], ["N", 0.5, 0.8353, 0.5821], ["N", 0.5023, 0.3376, 0.5818], ["N", 0.6704, 0.6684, 0.5821], ["N", 0.8359, 0.0016, 0.581], ["N", 0.6635, 0.1678, 0.5816], ["N", 0.8339, 0.504, 0.5828], ["N", 0.0052, 0.8371, 0.5832], ["N", 0.996, 0.3351, 0.5822], ["Ga", 0.1658, 0.667, 0.5411], ["Ga", 0.3334, 0.0008, 0.5417], ["Ga", 0.1676, 0.1672, 0.541], ["Ga", 0.3333, 0.4986, 0.5413], ["Ga", 0.5003, 0.8342, 0.5407], ["Ga", 0.4999, 0.3334, 0.5408], ["Ga", 0.6673, 0.6663, 0.5408], ["Ga", 0.834, 0.0003, 0.5402], ["Ga", 0.666, 0.1667, 0.5406], ["Ga", 0.8335, 0.5006, 0.5413], ["Ga", 0.0007, 0.8337, 0.5413], ["Ga", 0.9998, 0.3342, 0.5409], ["N", 0.0, 0.5, 0.5272], ["N", 0.1667, 0.8333, 0.5272], ["N", 0.0, 0.0, 0.5272], ["N", 0.1667, 0.3333, 0.5272], ["N", 0.3333, 0.6667, 0.5272], ["N", 0.3333, 0.1667, 0.5272], ["N", 0.5, 0.5, 0.5272], ["N", 0.6667, 0.8333, 0.5272], ["N", 0.5, 0.0, 0.5272], ["N", 0.6667, 0.3333, 0.5272], ["N", 0.8333, 0.6667, 0.5272], ["N", 0.8333, 0.1667, 0.5272], ["Ga", 0.0, 0.5, 0.4857], ["Ga", 0.1667, 0.8333, 0.4857], ["Ga", 0.0, 0.0, 0.4857], ["Ga", 0.1667, 0.3333, 0.4857], ["Ga", 0.3333, 0.6667, 0.4857], ["Ga", 0.3333, 0.1667, 0.4857], ["Ga", 0.5, 0.5, 0.4857], ["Ga", 0.6667, 0.8333, 0.4857], ["Ga", 0.5, 0.0, 0.4857], ["Ga", 0.6667, 0.3333, 0.4857], ["Ga", 0.8333, 0.6667, 0.4857], ["Ga", 0.8333, 0.1667, 0.4857], ["N", 0.1667, 0.6667, 0.4721], ["N", 0.3333, 1.0, 0.4721], ["N", 0.1667, 0.1667, 0.4721], ["N", 0.3333, 0.5, 0.4721], ["N", 0.5, 0.8333, 0.4721], ["N", 0.5, 0.3333, 0.4721], ["N", 0.6667, 0.6667, 0.4721], ["N", 0.8333, 1.0, 0.4721], ["N", 0.6667, 0.1667, 0.4721], ["N", 0.8333, 0.5, 0.4721], ["N", 0.0, 0.8333, 0.4721], ["N", 1.0, 0.3333, 0.4721], ["Ga", 0.1667, 0.6667, 0.4305], ["Ga", 0.3333, 1.0, 0.4305], ["Ga", 0.1667, 0.1667, 0.4305], ["Ga", 0.3333, 0.5, 0.4305], ["Ga", 0.5, 0.8333, 0.4305], ["Ga", 0.5, 0.3333, 0.4305], ["Ga", 0.6667, 0.6667, 0.4305], ["Ga", 0.8333, 1.0, 0.4305], ["Ga", 0.6667, 0.1667, 0.4305], ["Ga", 0.8333, 0.5, 0.4305], ["Ga", 0.0, 0.8333, 0.4305], ["Ga", 1.0, 0.3333, 0.4305], ["N", 0.0, 0.5, 0.4169], ["N", 0.1667, 0.8333, 0.4169], ["N", 0.0, 0.0, 0.4169], ["N", 0.1667, 0.3333, 0.4169], ["N", 0.3333, 0.6667, 0.4169], ["N", 0.3333, 0.1667, 0.4169], ["N", 0.5, 0.5, 0.4169], ["N", 0.6667, 0.8333, 0.4169], ["N", 0.5, 0.0, 0.4169], ["N", 0.6667, 0.3333, 0.4169], ["N", 0.8333, 0.6667, 0.4169], ["N", 0.8333, 0.1667, 0.4169], ["Ga", 0.0, 0.5, 0.3753], ["Ga", 0.1667, 0.8333, 0.3753], ["Ga", 0.0, 0.0, 0.3753], ["Ga", 0.1667, 0.3333, 0.3753], ["Ga", 0.3333, 0.6667, 0.3753], ["Ga", 0.3333, 0.1667, 0.3753], ["Ga", 0.5, 0.5, 0.3753], ["Ga", 0.6667, 0.8333, 0.3753], ["Ga", 0.5, 0.0, 0.3753], ["Ga", 0.6667, 0.3333, 0.3753], ["Ga", 0.8333, 0.6667, 0.3753], ["Ga", 0.8333, 0.1667, 0.3753], ["N", 0.1667, 0.6667, 0.3617], ["N", 0.3333, 1.0, 0.3617], ["N", 0.1667, 0.1667, 0.3617], ["N", 0.3333, 0.5, 0.3617], ["N", 0.5, 0.8333, 0.3617], ["N", 0.5, 0.3333, 0.3617], ["N", 0.6667, 0.6667, 0.3617], ["N", 0.8333, 1.0, 0.3617], ["N", 0.6667, 0.1667, 0.3617], ["N", 0.8333, 0.5, 0.3617], ["N", 0.0, 0.8333, 0.3617], ["N", 1.0, 0.3333, 0.3617], ["H", 0.3333, 1.0, 0.3401], ["H", 0.1667, 0.1667, 0.3401], ["H", 0.3333, 0.5, 0.3401], ["H", 0.5, 0.8333, 0.3401], ["H", 0.6667, 0.6667, 0.3401], ["H", 0.6667, 0.1667, 0.3401], ["H", 0.8333, 0.5, 0.3401], ["H", 0.0, 0.8333, 0.3401], ["H", 1.0, 0.3333, 0.3401], ["Ga", 0.999, 0.4984, 0.0001], ["Ga", 0.1677, 0.8353, 0.0022], ["Ga", 0.0036, 0.0024, 0.0008], ["Ga", 0.1693, 0.3333, 0.0005], ["Ga", 0.3338, 0.6669, 0.0022], ["Ga", 0.3382, 0.1722, 0.9986], ["Ga", 0.5044, 0.5038, 0.9995], ["Ga", 0.6745, 0.8355, 0.0007], ["Ga", 0.504, 0.009, 0.0008], ["Ga", 0.6678, 0.3361, 0.9983], ["Ga", 0.838, 0.667, 0.9997], ["Ga", 0.8378, 0.1683, 0.9999], ["N", 0.1662, 0.666, 0.0143], ["N", 0.336, 0.0047, 0.0138], ["N", 0.1714, 0.1681, 0.0138], ["N", 0.3369, 0.5013, 0.0138], ["N", 0.5045, 0.8381, 0.0126], ["N", 0.5033, 0.3366, 0.0131], ["N", 0.6708, 0.668, 0.0136], ["N", 0.8366, 0.0026, 0.0141], ["N", 0.672, 0.1724, 0.0134], ["N", 0.8333, 0.4991, 0.0136], ["N", 0.0003, 0.8342, 0.0145], ["N", 0.003, 0.3343, 0.0139], ["Ga", 0.166, 0.666, 0.0556], ["Ga", 0.3338, 0.0013, 0.0552], ["Ga", 0.1678, 0.1668, 0.0551], ["Ga", 0.3339, 0.4994, 0.0553], ["Ga", 0.5011, 0.8345, 0.055], ["Ga", 0.5006, 0.3336, 0.0546], ["Ga", 0.6672, 0.6665, 0.055], ["Ga", 0.8341, 0.0007, 0.0553], ["Ga", 0.668, 0.1683, 0.0549], ["Ga", 0.8329, 0.4996, 0.0549], ["Ga", 0.9994, 0.8331, 0.0555], ["Ga", 0.0004, 0.3334, 0.0551], ["N", 0.0, 0.5, 0.0688], ["N", 0.1667, 0.8333, 0.0688], ["N", 0.0, 0.0, 0.0688], ["N", 0.1667, 0.3333, 0.0688], ["N", 0.3333, 0.6667, 0.0688], ["N", 0.3333, 0.1667, 0.0688], ["N", 0.5, 0.5, 0.0688], ["N", 0.6667, 0.8333, 0.0688], ["N", 0.5, 0.0, 0.0688], ["N", 0.6667, 0.3333, 0.0688], ["N", 0.8333, 0.6667, 0.0688], ["N", 0.8333, 0.1667, 0.0688], ["Ga", 0.0, 0.5, 0.1103], ["Ga", 0.1667, 0.8333, 0.1103], ["Ga", 0.0, 0.0, 0.1103], ["Ga", 0.1667, 0.3333, 0.1103], ["Ga", 0.3333, 0.6667, 0.1103], ["Ga", 0.3333, 0.1667, 0.1103], ["Ga", 0.5, 0.5, 0.1103], ["Ga", 0.6667, 0.8333, 0.1103], ["Ga", 0.5, 0.0, 0.1103], ["Ga", 0.6667, 0.3333, 0.1103], ["Ga", 0.8333, 0.6667, 0.1103], ["Ga", 0.8333, 0.1667, 0.1103], ["N", 0.1667, 0.6667, 0.1239], ["N", 0.3333, 1.0, 0.1239], ["N", 0.1667, 0.1667, 0.1239], ["N", 0.3333, 0.5, 0.1239], ["N", 0.5, 0.8333, 0.1239], ["N", 0.5, 0.3333, 0.1239], ["N", 0.6667, 0.6667, 0.1239], ["N", 0.8333, 1.0, 0.1239], ["N", 0.6667, 0.1667, 0.1239], ["N", 0.8333, 0.5, 0.1239], ["N", 0.0, 0.8333, 0.1239], ["N", 1.0, 0.3333, 0.1239], ["Ga", 0.1667, 0.6667, 0.1655], ["Ga", 0.3333, 1.0, 0.1655], ["Ga", 0.1667, 0.1667, 0.1655], ["Ga", 0.3333, 0.5, 0.1655], ["Ga", 0.5, 0.8333, 0.1655], ["Ga", 0.5, 0.3333, 0.1655], ["Ga", 0.6667, 0.6667, 0.1655], ["Ga", 0.8333, 1.0, 0.1655], ["Ga", 0.6667, 0.1667, 0.1655], ["Ga", 0.8333, 0.5, 0.1655], ["Ga", 0.0, 0.8333, 0.1655], ["Ga", 1.0, 0.3333, 0.1655], ["N", 0.0, 0.5, 0.1791], ["N", 0.1667, 0.8333, 0.1791], ["N", 0.0, 0.0, 0.1791], ["N", 0.1667, 0.3333, 0.1791], ["N", 0.3333, 0.6667, 0.1791], ["N", 0.3333, 0.1667, 0.1791], ["N", 0.5, 0.5, 0.1791], ["N", 0.6667, 0.8333, 0.1791], ["N", 0.5, 0.0, 0.1791], ["N", 0.6667, 0.3333, 0.1791], ["N", 0.8333, 0.6667, 0.1791], ["N", 0.8333, 0.1667, 0.1791], ["Ga", 0.0, 0.5, 0.2207], ["Ga", 0.1667, 0.8333, 0.2207], ["Ga", 0.0, 0.0, 0.2207], ["Ga", 0.1667, 0.3333, 0.2207], ["Ga", 0.3333, 0.6667, 0.2207], ["Ga", 0.3333, 0.1667, 0.2207], ["Ga", 0.5, 0.5, 0.2207], ["Ga", 0.6667, 0.8333, 0.2207], ["Ga", 0.5, 0.0, 0.2207], ["Ga", 0.6667, 0.3333, 0.2207], ["Ga", 0.8333, 0.6667, 0.2207], ["Ga", 0.8333, 0.1667, 0.2207], ["N", 0.1667, 0.6667, 0.2343], ["N", 0.3333, 1.0, 0.2343], ["N", 0.1667, 0.1667, 0.2343], ["N", 0.3333, 0.5, 0.2343], ["N", 0.5, 0.8333, 0.2343], ["N", 0.5, 0.3333, 0.2343], ["N", 0.6667, 0.6667, 0.2343], ["N", 0.8333, 1.0, 0.2343], ["N", 0.6667, 0.1667, 0.2343], ["N", 0.8333, 0.5, 0.2343], ["N", 0.0, 0.8333, 0.2343], ["N", 1.0, 0.3333, 0.2343], ["H", 0.3333, 1.0, 0.2559], ["H", 0.1667, 0.1667, 0.2559], ["H", 0.3333, 0.5, 0.2559], ["H", 0.5, 0.8333, 0.2559], ["H", 0.6667, 0.6667, 0.2559], ["H", 0.6667, 0.1667, 0.2559], ["H", 0.8333, 0.5, 0.2559], ["H", 0.0, 0.8333, 0.2559], ["H", 1.0, 0.3333, 0.2559], ["O", 0.9984, 0.0123, 0.7479], ["Mg", 0.7116, 0.09, 0.7777], ["O", 0.848, 0.5534, 0.7868], ["O", 0.7227, 0.0676, 0.735], ["Mg", 0.8279, 0.4932, 0.9388], ["O", 0.1893, 0.5791, 0.6907], ["O", 0.145, 0.4895, 0.9138], ["O", 0.4472, 0.6542, 0.8003], ["O", 0.0108, 0.0203, 0.634], ["Y", 0.341, 0.7524, 0.7791], ["O", 0.9646, 0.5095, 0.7312], ["Mg", 0.2254, 0.208, 0.7082], ["O", 0.1688, 0.3269, 0.9615], ["Y", 0.4756, 0.8518, 0.8758], ["Mg", 0.3717, 0.0558, 0.7113], ["O", 0.8473, 0.6649, 0.9605], ["Y", 0.3275, 0.4948, 0.9348], ["Mg", 0.9005, 0.872, 0.7192], ["O", 0.815, 0.0153, 0.8034], ["O", 0.1483, 0.0515, 0.8601], ["O", 0.3539, 0.4023, 0.694], ["Mg", 0.8436, 0.6662, 0.8902], ["Mg", 0.8405, 0.3878, 0.7681], ["Y", 0.0324, 0.8811, 0.6613], ["O", 0.9967, 0.6483, 0.9069], ["O", 0.6374, 0.8026, 0.8554], ["Y", 0.3162, 0.4677, 0.6533], ["O", 0.175, 0.2558, 0.8187], ["Y", 0.7824, 0.5554, 0.7249], ["O", 0.4998, 0.9967, 0.6365], ["O", 0.8532, 0.9117, 0.6826], ["O", 0.1278, 0.3142, 0.6357], ["O", 0.3764, 0.8851, 0.7213], ["O", 0.0082, 0.0045, 0.9619], ["Y", 0.8546, 0.0025, 0.9307], ["Mg", 0.174, 0.1572, 0.9397], ["O", 0.1696, 0.9877, 0.9183], ["O", 0.5137, 0.5141, 0.9599], ["O", 0.4348, 0.6783, 0.7439], ["Y", 0.6827, 0.6965, 0.6634], ["O", 0.2619, 0.7647, 0.8588], ["Mg", 0.4986, 0.8246, 0.6469], ["O", 0.5268, 0.9336, 0.7945], ["O", 0.6847, 0.834, 0.9609], ["O", 0.8308, 0.3285, 0.9114], ["O", 0.7326, 0.7456, 0.8013], ["Mg", 0.993, 0.4763, 0.89], ["O", 0.9432, 0.747, 0.8537], ["O", 0.5152, 0.5045, 0.6366], ["O", 0.8014, 0.1388, 0.6323], ["Mg", 0.0059, 0.8434, 0.9423], ["O", 0.502, 0.7199, 0.6829], ["Y", 0.1562, 0.2496, 0.8747], ["Y", 0.5117, 0.8507, 0.9419], ["Mg", 0.0106, 0.4016, 0.7016], ["O", 0.7334, 0.7299, 0.7389], ["Mg", 0.6925, 0.2138, 0.7115], ["O", 0.851, 0.6872, 0.6369], ["Y", 0.1626, 0.6722, 0.9371], ["O", 0.3499, 0.1834, 0.9588], ["O", 0.9224, 0.1139, 0.8572], ["O", 0.5301, 0.4607, 0.7789], ["Y", 0.975, 0.2427, 0.8152], ["Mg", 0.1698, 0.6563, 0.6513], ["O", 0.036, 0.1889, 0.914], ["O", 0.3595, 0.3537, 0.9067], ["Y", 0.5197, 0.5509, 0.878], ["Mg", 0.6908, 0.6722, 0.9403], ["O", 0.8506, 0.8186, 0.913], ["O", 0.6708, 0.5258, 0.91], ["Y", 0.9449, 0.1412, 0.6618], ["Mg", 0.691, 0.1843, 0.9416], ["Y", 0.5025, 0.2588, 0.7691], ["Mg", 0.8745, 0.9006, 0.7791], ["Mg", 0.5756, 0.6497, 0.767], ["O", 0.679, 0.3363, 0.739], ["O", 0.509, 0.0307, 0.9611], ["O", 0.3597, 0.1078, 0.8021], ["O", 0.5283, 0.1552, 0.6847], ["O", 0.3329, 0.6686, 0.9626], ["O", 0.9957, 0.5203, 0.6364], ["Y", 0.7778, 0.1733, 0.8759], ["Mg", 0.1686, 0.9978, 0.765], ["O", 0.1665, 0.8383, 0.9634], ["O", 0.3106, 0.4853, 0.8567], ["O", 0.6571, 0.8215, 0.6325], ["O", 0.8405, 0.1675, 0.9606], ["O", 0.486, 0.6894, 0.9096], ["Y", 0.874, 0.9023, 0.8424], ["Mg", 0.6135, 0.8294, 0.8141], ["O", 0.219, 0.0318, 0.6864], ["O", 0.664, 0.2294, 0.7929], ["O", 0.0582, 0.2437, 0.7061], ["O", 0.366, 0.1986, 0.6362], ["Mg", 0.0057, 0.3291, 0.9402], ["O", 0.1634, 0.8097, 0.765], ["Mg", 0.3537, 0.5666, 0.7097], ["O", 0.6726, 0.3382, 0.6346], ["Mg", 0.5164, 0.0833, 0.8174], ["O", 0.041, 0.929, 0.8022], ["O", 0.9963, 0.3927, 0.8535], ["O", 0.8344, 0.2701, 0.6828], ["Mg", 0.9401, 0.1554, 0.7396], ["O", 0.6709, 0.0196, 0.9112], ["O", 0.9219, 0.2635, 0.7718], ["Mg", 0.3561, 0.0366, 0.6537], ["Mg", 0.5104, 0.3581, 0.9376], ["Y", 0.3833, 0.4478, 0.8147], ["O", 0.3173, 0.147, 0.7404], ["Y", 0.1387, 0.7195, 0.7215], ["Mg", 0.1983, 0.0902, 0.8211], ["Y", 0.157, 0.8747, 0.8799], ["O", 0.663, 0.3364, 0.9581], ["O", 0.6976, 0.5077, 0.6825], ["O", 0.5767, 0.0618, 0.8554], ["Mg", 0.8257, 0.5036, 0.6517], ["Mg", 0.5276, 0.3446, 0.6593], ["Mg", 0.3241, 0.0008, 0.9425], ["Y", 0.0323, 0.7138, 0.8052], ["O", 0.1619, 0.6159, 0.8058], ["Mg", 0.694, 0.5523, 0.8073], ["O", 0.3292, 0.661, 0.6337], ["Mg", 0.1945, 0.5719, 0.8442], ["Mg", 0.6731, 0.1783, 0.6527], ["O", 0.5632, 0.4791, 0.8391], ["Y", 0.5606, 0.8655, 0.7185], ["O", 0.3455, 0.8639, 0.9147], ["O", 0.1897, 0.8414, 0.6387], ["O", 0.9754, 0.751, 0.7046], ["O", 0.99, 0.4901, 0.9609]]}, "structure_after_r2scan": {"lattice_angstrom": [[9.567, 5.524, 0.0], [-9.567, 5.524, 0.0], [0.0, 0.0, 47.076]], "sites_fractional": [["Ga", 0.995, 0.4964, 0.597], ["Ga", 0.1672, 0.831, 0.5969], ["Ga", 0.0015, 0.0008, 0.5957], ["Ga", 0.154, 0.3229, 0.5962], ["Ga", 0.3299, 0.6632, 0.5937], ["Ga", 0.3351, 0.1715, 0.5972], ["Ga", 0.5026, 0.5014, 0.5956], ["Ga", 0.6697, 0.8336, 0.5953], ["Ga", 0.4988, 0.9991, 0.5956], ["Ga", 0.6636, 0.3282, 0.5953], ["Ga", 0.8342, 0.6692, 0.597], ["Ga", 0.8276, 0.1603, 0.5948], ["N", 0.1627, 0.6639, 0.5824], ["N", 0.3311, 0.0001, 0.5833], ["N", 0.1681, 0.1665, 0.5822], ["N", 0.3287, 0.4933, 0.5834], ["N", 0.4988, 0.8316, 0.5822], ["N", 0.5008, 0.3349, 0.5821], ["N", 0.6681, 0.666, 0.5821], ["N", 0.8348, 0.9976, 0.5813], ["N", 0.6628, 0.1635, 0.5814], ["N", 0.8303, 0.4996, 0.5831], ["N", 0.0019, 0.8324, 0.5831], ["N", 0.9939, 0.3311, 0.5823], ["Ga", 0.1654, 0.6665, 0.5409], ["Ga", 0.3328, 0.0002, 0.5415], ["Ga", 0.1673, 0.1668, 0.541], ["Ga", 0.3325, 0.4982, 0.5412], ["Ga", 0.5004, 0.8338, 0.5408], ["Ga", 0.5, 0.3333, 0.5409], ["Ga", 0.6673, 0.6666, 0.5409], ["Ga", 0.8338, 0.9997, 0.5405], ["Ga", 0.6661, 0.1664, 0.5405], ["Ga", 0.833, 0.5003, 0.5414], ["Ga", 0.0003, 0.8331, 0.5413], ["Ga", 0.9993, 0.3335, 0.541], ["N", 0.0, 0.5, 0.5272], ["N", 0.1667, 0.8333, 0.5272], ["N", 0.0, 0.0, 0.5272], ["N", 0.1667, 0.3333, 0.5272], ["N", 0.3333, 0.6667, 0.5272], ["N", 0.3333, 0.1667, 0.5272], ["N", 0.5, 0.5, 0.5272], ["N", 0.6667, 0.8333, 0.5272], ["N", 0.5, 0.0, 0.5272], ["N", 0.6667, 0.3333, 0.5272], ["N", 0.8333, 0.6667, 0.5272], ["N", 0.8333, 0.1667, 0.5272], ["Ga", 0.0, 0.5, 0.4857], ["Ga", 0.1667, 0.8333, 0.4857], ["Ga", 0.0, 0.0, 0.4857], ["Ga", 0.1667, 0.3333, 0.4857], ["Ga", 0.3333, 0.6667, 0.4857], ["Ga", 0.3333, 0.1667, 0.4857], ["Ga", 0.5, 0.5, 0.4857], ["Ga", 0.6667, 0.8333, 0.4857], ["Ga", 0.5, 0.0, 0.4857], ["Ga", 0.6667, 0.3333, 0.4857], ["Ga", 0.8333, 0.6667, 0.4857], ["Ga", 0.8333, 0.1667, 0.4857], ["N", 0.1667, 0.6667, 0.4721], ["N", 0.3333, 1.0, 0.4721], ["N", 0.1667, 0.1667, 0.4721], ["N", 0.3333, 0.5, 0.4721], ["N", 0.5, 0.8333, 0.4721], ["N", 0.5, 0.3333, 0.4721], ["N", 0.6667, 0.6667, 0.4721], ["N", 0.8333, 1.0, 0.4721], ["N", 0.6667, 0.1667, 0.4721], ["N", 0.8333, 0.5, 0.4721], ["N", 0.0, 0.8333, 0.4721], ["N", 1.0, 0.3333, 0.4721], ["Ga", 0.1667, 0.6667, 0.4305], ["Ga", 0.3333, 1.0, 0.4305], ["Ga", 0.1667, 0.1667, 0.4305], ["Ga", 0.3333, 0.5, 0.4305], ["Ga", 0.5, 0.8333, 0.4305], ["Ga", 0.5, 0.3333, 0.4305], ["Ga", 0.6667, 0.6667, 0.4305], ["Ga", 0.8333, 1.0, 0.4305], ["Ga", 0.6667, 0.1667, 0.4305], ["Ga", 0.8333, 0.5, 0.4305], ["Ga", 0.0, 0.8333, 0.4305], ["Ga", 1.0, 0.3333, 0.4305], ["N", 0.0, 0.5, 0.4169], ["N", 0.1667, 0.8333, 0.4169], ["N", 0.0, 0.0, 0.4169], ["N", 0.1667, 0.3333, 0.4169], ["N", 0.3333, 0.6667, 0.4169], ["N", 0.3333, 0.1667, 0.4169], ["N", 0.5, 0.5, 0.4169], ["N", 0.6667, 0.8333, 0.4169], ["N", 0.5, 0.0, 0.4169], ["N", 0.6667, 0.3333, 0.4169], ["N", 0.8333, 0.6667, 0.4169], ["N", 0.8333, 0.1667, 0.4169], ["Ga", 0.0, 0.5, 0.3753], ["Ga", 0.1667, 0.8333, 0.3753], ["Ga", 0.0, 0.0, 0.3753], ["Ga", 0.1667, 0.3333, 0.3753], ["Ga", 0.3333, 0.6667, 0.3753], ["Ga", 0.3333, 0.1667, 0.3753], ["Ga", 0.5, 0.5, 0.3753], ["Ga", 0.6667, 0.8333, 0.3753], ["Ga", 0.5, 0.0, 0.3753], ["Ga", 0.6667, 0.3333, 0.3753], ["Ga", 0.8333, 0.6667, 0.3753], ["Ga", 0.8333, 0.1667, 0.3753], ["N", 0.1667, 0.6667, 0.3617], ["N", 0.3333, 1.0, 0.3617], ["N", 0.1667, 0.1667, 0.3617], ["N", 0.3333, 0.5, 0.3617], ["N", 0.5, 0.8333, 0.3617], ["N", 0.5, 0.3333, 0.3617], ["N", 0.6667, 0.6667, 0.3617], ["N", 0.8333, 1.0, 0.3617], ["N", 0.6667, 0.1667, 0.3617], ["N", 0.8333, 0.5, 0.3617], ["N", 0.0, 0.8333, 0.3617], ["N", 1.0, 0.3333, 0.3617], ["H", 0.3333, 1.0, 0.3401], ["H", 0.1667, 0.1667, 0.3401], ["H", 0.3333, 0.5, 0.3401], ["H", 0.5, 0.8333, 0.3401], ["H", 0.6667, 0.6667, 0.3401], ["H", 0.6667, 0.1667, 0.3401], ["H", 0.8333, 0.5, 0.3401], ["H", 0.0, 0.8333, 0.3401], ["H", 1.0, 0.3333, 0.3401], ["Ga", 0.9977, 0.4974, 0.0003], ["Ga", 0.1666, 0.8348, 0.0022], ["Ga", 0.0027, 0.0019, 0.0007], ["Ga", 0.1685, 0.3327, 0.0006], ["Ga", 0.3332, 0.6663, 0.002], ["Ga", 0.337, 0.1712, 0.9985], ["Ga", 0.5033, 0.5031, 0.9994], ["Ga", 0.6734, 0.8348, 0.0003], ["Ga", 0.5025, 0.0081, 0.0006], ["Ga", 0.6664, 0.3354, 0.9985], ["Ga", 0.8367, 0.6666, 0.9995], ["Ga", 0.8367, 0.1677, 1.0], ["N", 0.1657, 0.6655, 0.0141], ["N", 0.3351, 0.0041, 0.0138], ["N", 0.1705, 0.1674, 0.0138], ["N", 0.3363, 0.501, 0.0138], ["N", 0.5038, 0.8376, 0.0125], ["N", 0.502, 0.336, 0.0131], ["N", 0.6699, 0.6677, 0.0135], ["N", 0.8358, 0.0019, 0.014], ["N", 0.6708, 0.1716, 0.0133], ["N", 0.8323, 0.499, 0.0135], ["N", 0.9992, 0.8337, 0.0143], ["N", 0.0022, 0.3337, 0.0139], ["Ga", 0.1659, 0.666, 0.0554], ["Ga", 0.3337, 0.0014, 0.0552], ["Ga", 0.1676, 0.1667, 0.055], ["Ga", 0.3339, 0.4996, 0.0552], ["Ga", 0.5011, 0.8345, 0.0548], ["Ga", 0.5003, 0.3335, 0.0546], ["Ga", 0.6672, 0.6665, 0.0549], ["Ga", 0.8338, 0.0005, 0.0552], ["Ga", 0.6678, 0.1682, 0.0548], ["Ga", 0.8327, 0.4996, 0.0548], ["Ga", 0.9991, 0.8331, 0.0554], ["Ga", 0.0003, 0.3334, 0.0551], ["N", 0.0, 0.5, 0.0688], ["N", 0.1667, 0.8333, 0.0688], ["N", 0.0, 0.0, 0.0688], ["N", 0.1667, 0.3333, 0.0688], ["N", 0.3333, 0.6667, 0.0688], ["N", 0.3333, 0.1667, 0.0688], ["N", 0.5, 0.5, 0.0688], ["N", 0.6667, 0.8333, 0.0688], ["N", 0.5, 0.0, 0.0688], ["N", 0.6667, 0.3333, 0.0688], ["N", 0.8333, 0.6667, 0.0688], ["N", 0.8333, 0.1667, 0.0688], ["Ga", 0.0, 0.5, 0.1103], ["Ga", 0.1667, 0.8333, 0.1103], ["Ga", 0.0, 0.0, 0.1103], ["Ga", 0.1667, 0.3333, 0.1103], ["Ga", 0.3333, 0.6667, 0.1103], ["Ga", 0.3333, 0.1667, 0.1103], ["Ga", 0.5, 0.5, 0.1103], ["Ga", 0.6667, 0.8333, 0.1103], ["Ga", 0.5, 0.0, 0.1103], ["Ga", 0.6667, 0.3333, 0.1103], ["Ga", 0.8333, 0.6667, 0.1103], ["Ga", 0.8333, 0.1667, 0.1103], ["N", 0.1667, 0.6667, 0.1239], ["N", 0.3333, 1.0, 0.1239], ["N", 0.1667, 0.1667, 0.1239], ["N", 0.3333, 0.5, 0.1239], ["N", 0.5, 0.8333, 0.1239], ["N", 0.5, 0.3333, 0.1239], ["N", 0.6667, 0.6667, 0.1239], ["N", 0.8333, 1.0, 0.1239], ["N", 0.6667, 0.1667, 0.1239], ["N", 0.8333, 0.5, 0.1239], ["N", 0.0, 0.8333, 0.1239], ["N", 1.0, 0.3333, 0.1239], ["Ga", 0.1667, 0.6667, 0.1655], ["Ga", 0.3333, 1.0, 0.1655], ["Ga", 0.1667, 0.1667, 0.1655], ["Ga", 0.3333, 0.5, 0.1655], ["Ga", 0.5, 0.8333, 0.1655], ["Ga", 0.5, 0.3333, 0.1655], ["Ga", 0.6667, 0.6667, 0.1655], ["Ga", 0.8333, 1.0, 0.1655], ["Ga", 0.6667, 0.1667, 0.1655], ["Ga", 0.8333, 0.5, 0.1655], ["Ga", 0.0, 0.8333, 0.1655], ["Ga", 1.0, 0.3333, 0.1655], ["N", 0.0, 0.5, 0.1791], ["N", 0.1667, 0.8333, 0.1791], ["N", 0.0, 0.0, 0.1791], ["N", 0.1667, 0.3333, 0.1791], ["N", 0.3333, 0.6667, 0.1791], ["N", 0.3333, 0.1667, 0.1791], ["N", 0.5, 0.5, 0.1791], ["N", 0.6667, 0.8333, 0.1791], ["N", 0.5, 0.0, 0.1791], ["N", 0.6667, 0.3333, 0.1791], ["N", 0.8333, 0.6667, 0.1791], ["N", 0.8333, 0.1667, 0.1791], ["Ga", 0.0, 0.5, 0.2207], ["Ga", 0.1667, 0.8333, 0.2207], ["Ga", 0.0, 0.0, 0.2207], ["Ga", 0.1667, 0.3333, 0.2207], ["Ga", 0.3333, 0.6667, 0.2207], ["Ga", 0.3333, 0.1667, 0.2207], ["Ga", 0.5, 0.5, 0.2207], ["Ga", 0.6667, 0.8333, 0.2207], ["Ga", 0.5, 0.0, 0.2207], ["Ga", 0.6667, 0.3333, 0.2207], ["Ga", 0.8333, 0.6667, 0.2207], ["Ga", 0.8333, 0.1667, 0.2207], ["N", 0.1667, 0.6667, 0.2343], ["N", 0.3333, 1.0, 0.2343], ["N", 0.1667, 0.1667, 0.2343], ["N", 0.3333, 0.5, 0.2343], ["N", 0.5, 0.8333, 0.2343], ["N", 0.5, 0.3333, 0.2343], ["N", 0.6667, 0.6667, 0.2343], ["N", 0.8333, 1.0, 0.2343], ["N", 0.6667, 0.1667, 0.2343], ["N", 0.8333, 0.5, 0.2343], ["N", 0.0, 0.8333, 0.2343], ["N", 1.0, 0.3333, 0.2343], ["H", 0.3333, 1.0, 0.2559], ["H", 0.1667, 0.1667, 0.2559], ["H", 0.3333, 0.5, 0.2559], ["H", 0.5, 0.8333, 0.2559], ["H", 0.6667, 0.6667, 0.2559], ["H", 0.6667, 0.1667, 0.2559], ["H", 0.8333, 0.5, 0.2559], ["H", 0.0, 0.8333, 0.2559], ["H", 1.0, 0.3333, 0.2559], ["O", 0.9791, 0.9796, 0.7487], ["Mg", 0.7051, 0.0673, 0.7796], ["O", 0.8362, 0.5283, 0.789], ["O", 0.7182, 0.036, 0.7374], ["Mg", 0.8255, 0.4901, 0.9391], ["O", 0.1807, 0.5599, 0.6904], ["O", 0.1421, 0.4865, 0.9138], ["O", 0.4322, 0.6347, 0.7993], ["O", 0.0119, 0.0096, 0.6342], ["Y", 0.3312, 0.7389, 0.7786], ["O", 0.945, 0.4763, 0.7313], ["Mg", 0.2275, 0.1955, 0.7075], ["O", 0.168, 0.3263, 0.9618], ["Y", 0.4684, 0.8417, 0.8752], ["Mg", 0.3583, 0.0226, 0.7131], ["O", 0.8443, 0.6636, 0.9602], ["Y", 0.3255, 0.4919, 0.9345], ["Mg", 0.8758, 0.8389, 0.7201], ["O", 0.8112, 0.0024, 0.8069], ["O", 0.1298, 0.0398, 0.8609], ["O", 0.351, 0.3922, 0.693], ["Mg", 0.8385, 0.6596, 0.8907], ["Mg", 0.8271, 0.3658, 0.7687], ["Y", 0.0237, 0.8659, 0.6624], ["O", 0.9929, 0.6447, 0.9075], ["O", 0.6304, 0.7848, 0.8551], ["Y", 0.3061, 0.4665, 0.654], ["O", 0.1636, 0.243, 0.8194], ["Y", 0.7582, 0.519, 0.7215], ["O", 0.494, 0.9919, 0.6353], ["O", 0.8537, 0.8999, 0.6828], ["O", 0.1257, 0.3059, 0.6355], ["O", 0.3401, 0.8516, 0.73], ["O", 0.0061, 0.002, 0.9617], ["Y", 0.8522, 0.0014, 0.9308], ["Mg", 0.1729, 0.1555, 0.9395], ["O", 0.1674, 0.9839, 0.918], ["O", 0.5111, 0.5123, 0.96], ["O", 0.4256, 0.668, 0.7432], ["Y", 0.6737, 0.6887, 0.6658], ["O", 0.2553, 0.7568, 0.8579], ["Mg", 0.4939, 0.8209, 0.6469], ["O", 0.5189, 0.9143, 0.7958], ["O", 0.6823, 0.8322, 0.9606], ["O", 0.8258, 0.3271, 0.9117], ["O", 0.7141, 0.7259, 0.7942], ["Mg", 0.9899, 0.4731, 0.8905], ["O", 0.9369, 0.7377, 0.8546], ["O", 0.5041, 0.503, 0.6356], ["O", 0.8001, 0.1293, 0.6325], ["Mg", 0.0038, 0.8415, 0.9421], ["O", 0.4894, 0.712, 0.6824], ["Y", 0.1505, 0.2471, 0.8753], ["Y", 0.509, 0.8481, 0.9413], ["Mg", 0.0053, 0.3803, 0.7024], ["O", 0.6968, 0.676, 0.7298], ["Mg", 0.6961, 0.1814, 0.7146], ["O", 0.8419, 0.6782, 0.6371], ["Y", 0.16, 0.6689, 0.9376], ["O", 0.3473, 0.1803, 0.9588], ["O", 0.9136, 0.1119, 0.8595], ["O", 0.5145, 0.4382, 0.7778], ["Y", 0.967, 0.236, 0.8164], ["Mg", 0.1613, 0.647, 0.652], ["O", 0.0345, 0.1873, 0.9148], ["O", 0.3536, 0.3469, 0.9069], ["Y", 0.5162, 0.5464, 0.8771], ["Mg", 0.6869, 0.6696, 0.94], ["O", 0.8483, 0.8181, 0.9118], ["O", 0.6652, 0.5212, 0.91], ["Y", 0.9428, 0.1274, 0.6619], ["Mg", 0.6877, 0.1817, 0.9419], ["Y", 0.4895, 0.2366, 0.7693], ["Mg", 0.8745, 0.8973, 0.783], ["Mg", 0.5645, 0.63, 0.7632], ["O", 0.6589, 0.304, 0.7378], ["O", 0.5055, 0.0269, 0.961], ["O", 0.3492, 0.0903, 0.8029], ["O", 0.5292, 0.0539, 0.6919], ["O", 0.3313, 0.6662, 0.9624], ["O", 0.9898, 0.5117, 0.636], ["Y", 0.7674, 0.1714, 0.8765], ["Mg", 0.1531, 0.9738, 0.7658], ["O", 0.1642, 0.8362, 0.9634], ["O", 0.3056, 0.4767, 0.8565], ["O", 0.6529, 0.8144, 0.6335], ["O", 0.8379, 0.1657, 0.9607], ["O", 0.4831, 0.6858, 0.9092], ["Y", 0.8772, 0.9048, 0.8467], ["Mg", 0.6045, 0.8037, 0.8134], ["O", 0.2251, 0.0197, 0.6853], ["O", 0.6543, 0.2077, 0.7926], ["O", 0.0546, 0.2234, 0.7068], ["O", 0.3635, 0.1877, 0.6358], ["Mg", 0.0041, 0.3265, 0.9406], ["O", 0.1306, 0.7822, 0.7668], ["Mg", 0.3524, 0.5563, 0.7099], ["O", 0.6643, 0.3197, 0.6349], ["Mg", 0.5071, 0.065, 0.8177], ["O", 0.0331, 0.9152, 0.8045], ["O", 0.9919, 0.3885, 0.8541], ["O", 0.829, 0.2477, 0.684], ["Mg", 0.9341, 0.131, 0.7403], ["O", 0.668, 0.018, 0.9114], ["O", 0.9139, 0.2427, 0.7723], ["Mg", 0.3413, 0.0172, 0.6517], ["Mg", 0.5074, 0.3556, 0.9377], ["Y", 0.3738, 0.4338, 0.8142], ["O", 0.3041, 0.124, 0.7405], ["Y", 0.1127, 0.6885, 0.7247], ["Mg", 0.1899, 0.0782, 0.8221], ["Y", 0.1512, 0.8666, 0.8802], ["O", 0.6606, 0.3344, 0.9584], ["O", 0.6809, 0.4854, 0.6792], ["O", 0.5669, 0.0516, 0.8561], ["Mg", 0.8178, 0.4932, 0.6501], ["Mg", 0.5199, 0.3504, 0.654], ["Mg", 0.321, 0.9977, 0.9423], ["Y", 0.0188, 0.6926, 0.8075], ["O", 0.15, 0.5961, 0.8054], ["Mg", 0.6812, 0.5394, 0.8051], ["O", 0.3221, 0.6583, 0.6334], ["Mg", 0.1898, 0.5623, 0.8439], ["Mg", 0.6689, 0.1586, 0.6543], ["O", 0.5571, 0.4725, 0.8382], ["Y", 0.5333, 0.8647, 0.7169], ["O", 0.3404, 0.8577, 0.9141], ["O", 0.1801, 0.8299, 0.6378], ["O", 0.9612, 0.7253, 0.7038], ["O", 0.9874, 0.4874, 0.9611]]}, "definitions": "The barrier for holes is the channel's valence edge less the insulator's, and that for electrons is the insulator's conduction edge less the channel's. By our own rule, the glass's valence edge passes over one filled level for every 20 anions, which in oxides usually puts it 0.2 to 0.7 eV under the highest, and with nitrogen can put it further. Its conduction edge passes over up to as many empty levels that are spread over fewer than ten atoms.", "notes_on_the_results": {"known_limit": "Against 12 measured cases on GaN and SiC, ten of this method's conduction edges were within about 0.8 eV, as often high as low. MgO's was about 3 eV too low, and that of an oxide of Al and Ti 1.5 eV too high. So a change in the barrier for electrons between insulators was no better than predicting none. "}, "run_times": ["r²SCAN and HSE06 on the channel's crystal (4 atoms): 11 s on 16 vCPUs (Intel Xeon).", "melt, quench and vibrations of the glass with PET-MAD, 6 runs (110 atoms): 3,032 to 3,095 s each on 4 vCPUs (AMD EPYC).", "r²SCAN relaxation of the glass in the DFT code, 6 runs (110 atoms): 83 to 278 s each on 16 vCPUs (AMD EPYC, Intel Xeon).", "levels of the glass in the DFT code, once with HSE06 and twice with dielectric-dependent PBE0, 6 runs (110 atoms): 227 to 669 s each on 16 vCPUs (AMD EPYC, Intel Xeon).", "melt and quench of the insulator on the channel with PET-MAD, 10 runs (298 atoms): 686 to 2,311 s each on 16 vCPUs (AMD EPYC, Intel Xeon).", "r²SCAN relaxation of the stack in the DFT code, 10 runs (388 atoms): 307 to 519 s each on 16 vCPUs (AMD EPYC, Intel Xeon)."]}